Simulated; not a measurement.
{"formula": "DyNbO4", "space_group": "C2/c", "property": "effective masses", "method": {"name": "r²SCAN without spin–orbit coupling or phonons, as the bare bands' conductivity masses, averaged over each edge's carriers at 300 K", "program": "Our DFT code and BoltzTraP2 26.3.1", "known_error": "We have no test with 4f electrons in the core, and in our tests against HSE06 with spin–orbit coupling, r²SCAN's mean masses were 8% off for the electrons of 12 semiconductors and 13% off for the holes of nine, which were mostly too light."}, "notes": ["A carrier's mass is the harmonic mean over directions.", "The distance to the next band is the least at one k-point, among the states within 0.1 eV of the edge.", "Real 4f levels, which are left out, can lie within the gap, and then take the place of a band edge.", "Coordinates of k are in the reciprocal axes of the conventional cell.", "The remaining notes are on the crystal's structure and ground state.", "Dy is calculated as trivalent, with its 4f electrons held in the core, so their moment and levels are left out. Its PAW file is pslibrary's, regenerated with an added f projector that was set by agreement with VASP.", "The gap in r²SCAN is usually too narrow, but the 4f levels that are left out, above all Pr's and Tb's, can really lie inside a wide gap, and make the real one narrower still."], "caution": "Some of these results are doubtful; see the notes after them.", "values": {"electron_mass_mₑ": 1.9, "electron_masses_by_direction_mₑ": {"at 6° from c": 1.1, "at 6° from the normal to the bc plane": 1.9, "along b": 4.5}, "electron_density_of_states_mass_mₑ": 3.6, "effective_density_of_conduction_states_at_300_K_per_cm3": 1.7e+20, "conduction_bottom_at": "near k = (0.1, 0, 0.39)", "distance_to_the_next_conduction_band_eV": 0.0, "hole_mass_mₑ": 2.2, "hole_masses_by_direction_mₑ": {"at 22° from the normal to the ab plane": 1.3, "at 2° from [10−1]": 2.2, "along b": 7.3}, "hole_density_of_states_mass_mₑ": 2.7, "effective_density_of_valence_states_at_300_K_per_cm3": 1.1e+20, "valence_top_at": "Γ", "distance_to_the_next_valence_band_eV": 0.1}, "structure": {"cell": {"a": 7.08, "b": 10.964, "c": 5.09, "beta": 131.88}, "sites": [["Dy", "4e", 0, 0.1283, 0.25], ["Nb", "4e", 0, 0.6084, 0.25], ["O", "8f", 0.1606, 0.2893, 0.6616], ["O", "8f", 0.2475, 0.4676, 0.2017]], "relaxed_in": "r²SCAN", "starting_structure": "a calculated one from the Materials Project"}, "ground_state": {"method": "r²SCAN", "program": "our DFT code", "energy_above_hull_meV_per_atom": 0, "magnetic_order_without_4f_moments": "none"}, "notes_on_the_results": {"notes": ["HSE06 puts the conduction bottom at zone-boundary point k = (0, 1, 0), so the electrons' masses may differ from these."]}, "run_times": {"this_property": ["Our DFT code, r²SCAN single point with band energies, 5 runs (12 atoms, 75 k-points): from 9 s (bands at 320 k-points) to 15 s (bands at 114 k-points) on 16 vCPUs, summing to 63 s.", "Our DFT code, r²SCAN single point with band energies (12 atoms, 75 k-points, bands at 1 k-point): 10 s on 4 vCPUs (AMD EPYC).", "BoltzTraP2, band interpolation and Boltzmann transport (12 atoms, 7 bands, 621 irreducible k-points): 11 s on 4 vCPUs (Intel Xeon).", "Together these used 18 vCPU-minutes."]}}